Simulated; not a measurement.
{"formula": "Ti4NbMn5", "space_group": "P4/mmm", "property": "orbital make-up of the electronic states", "method": {"name": "r²SCAN, with Löwdin's projections of the states", "program": "our DFT code", "known_error": "In our tests on 61 crystals, our DFT code and VASP agreed within 0.05 eV on a centre and 1 point on a share nine times in ten, but another choice of orbitals often changes a share by 10 to 60% of itself, and typically moves a centre by 0.1 eV, or by 0.3 for an early metal's d and 0.7 for a metal's p."}, "notes": ["Our DFT code projects the states on free atoms' orbitals, made orthogonal by Löwdin's method, and our own script averages over energy, so counts and shares are approximate.", "A shell's centre is the mean energy of the middle 80% of its filled states, over all its element's atoms, and its marks are the means around their 10% and 90% points. Its count includes its share of the bonds, so a formally empty shell has one too.", "Energies are from the Fermi level, and states are counted down to −12 eV, or −17 for Ti 3d and Nb 4d. A shell may have gaps between its marks, so its centre is a mean and needn't be a level. Weight in a distant band can pull a mark far out, and the centre too.", "Densities of states are of both spins, and are converged to about 5%, except beside narrow peaks and in dips. Those at the Fermi level are averaged over about 0.1 eV, so beside a steep edge they take in its tail.", "The rest of the states lies in shells that aren't named, such as most elements' outer s, or in no orbital, as between the atoms. Most metals' empty p shells aren't projected on, so their neighbours' counts and shares take in part of that weight.", "The remaining notes are on the crystal's structure and ground state.", "r²SCAN can give a metal moments that are too large, or that the real one lacks, and can choose the wrong order."], "caution": "The crystal's structure or ground state is in some doubt; see the notes after the results.", "structure": {"cell": {"a": 3.028, "c": 15.204}, "sites": [["Ti", "2g", 0, 0, 0.1946], ["Ti", "2g", 0, 0, 0.4043], ["Nb", "1a", 0, 0, 0], ["Mn", "1d", 0.5, 0.5, 0.5], ["Mn", "2h", 0.5, 0.5, 0.1004], ["Mn", "2h", 0.5, 0.5, 0.3]], "relaxed_in": "r²SCAN", "starting_structure": "a calculated one from the Alexandria database"}, "values": {"filled_shells": {"Ti 3d": {"electrons_per_atom": 3.0, "centre_eV": -1.75, "lower_mark_eV": -3.4, "upper_mark_eV": -0.4}, "Nb 4d": {"electrons_per_atom": 4.3, "centre_eV": -2.59, "lower_mark_eV": -4.1, "upper_mark_eV": -1.0}, "Mn 3d": {"electrons_per_atom": 5.9, "centre_eV": -1.86, "lower_mark_eV": -3.2, "upper_mark_eV": -0.6}}, "states_at_the_fermi_level_per_eV_per_atom": 0.75, "mean_states_per_eV_per_atom_in_ranges_from_the_fermi_level": {"−1.5 to 0 eV": 1.34, "−0.3 to 0 eV": 0.87, "0 to 0.3 eV": 0.67, "0 to 1.5 eV": 0.79}, "shares_at_the_fermi_level_percent": {"Mn 3d": 47, "Ti 3d": 32, "Nb 4d": 3, "the rest": 18}, "states_at_the_fermi_level_per_eV_per_atom_of_its_element": {"Ti 3d": 0.59, "Nb 4d": 0.26, "Mn 3d": 0.7}}, "ground_state": {"method": "r²SCAN", "program": "our DFT code", "energy_above_hull_meV_per_atom": 18, "magnetic_order": "ferrimagnetic", "kind_of_order_is_decided_in_this_method": false}, "notes_on_the_results": {"notes": ["Within 1.5 eV of the Fermi level the density of states, per eV and atom and averaged over about 0.1 eV, is highest (1.71) at −1.40 eV. Within 1.5 eV of the Fermi level it is lowest (0.55) at +0.50 eV.", "The remaining notes are on the crystal's structure and ground state.", "The magnetic order is undecided, since the lowest states are too close to rank with confidence."]}, "run_times": {"this_property": ["Our DFT code, r²SCAN single point with density of states (10 atoms, 432 k-points, 2,420-point k-mesh for the density of states, spin-polarised): 56 s on 16 vCPUs (AMD EPYC)."]}}